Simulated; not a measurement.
{"formula": "Na2LaNpS4", "space_group": "P2/m", "property": "Mössbauer parameters", "of": {"nucleus": "237Np"}, "method": {"name": "r²SCAN", "program": "dft", "known_error": "In our tests its isomer shifts missed 6 measured ones by 6 mm/s on average, of a range of 92."}, "notes": ["The parameters are for atoms at rest. They are calculated with harder PAW data than usual. Velocities are for the γ ray of 59.54 keV. The coupling is eQVzz, for the ground level's tabulated quadrupole moment Q of +3886 mb (Stone, IAEA, INDC(NDS)-0833, 2021).", "The isomer shift is against NpAl₂, from the density at the nucleus by a straight line that is fitted to the measured shifts of 6 sites. So few sites, of which only one is in a metal, make the known error itself unsure. The one of Np(VI) was missed by 16 mm/s when it was left out of the fit. We haven't compared this nucleus's calculated couplings with measured ones.", "Spin–orbit coupling is left out, which can move the gradients at and beside Np. In our tests it moved some heavy elements' by next to nothing, and Bi's in Bi₂Se₃ by over half.", "The gradients are those of the magnetic state, whose order, uneven filling of the orbitals or slight distortion can give a site a gradient or an asymmetry that the structure's symmetry forbids.", "The remaining notes are on the crystal's structure and ground state.", "A partly filled 5f shell has several states in r²SCAN, and a calculation can end in one that is up to 0.1 eV per atom above the lowest, with another gap and another ranking of the magnetic orders.", "The ground state's moments on neptunium are the spins alone, without the orbital moments that spin–orbit coupling brings. The real moments on neptunium, and their order, may be quite different, or they may vanish.", "r²SCAN puts the filled 5f levels of neptunium too high and the empty ones too low, so the real gap may be much wider than r²SCAN's.", "r²SCAN can choose the wrong magnetic order, or give one to a crystal that really has none."], "structure": {"cell": {"a": 7.034, "b": 4.165, "c": 7.218, "beta": 109.99}, "sites": [["Na", "1a", 0, 0, 0], ["Na", "1f", 0, 0.5, 0.5], ["La", "1e", 0.5, 0.5, 0], ["Np", "1g", 0.5, 0, 0.5], ["S", "2m", 0.2641, 0, 0.7489], ["S", "2n", 0.2671, 0.5, 0.2611]], "relaxed_in": "r²SCAN", "starting_structure": "a calculated one from the Alexandria database"}, "values": {"sites": {"Np": {"isomer_shift_mm_per_s": 22, "quadrupole_coupling_mm_per_s": null}}}, "ground_state": {"method": "r²SCAN", "program": "dft", "energy_above_hull_meV_per_atom": null, "magnetic_order": "antiferromagnetic"}, "notes_on_the_results": {"notes": ["At Np the calculation gives a quadrupole coupling eQVzz of +26.83 mm/s, from Vzz = +13.7 at 62° to its shortest bond (to S) and η = 0.10, with Vzz in 10²¹ V/m².", "No quadrupole coupling is given as a value, since the f shell may be partly filled, and this calculation can't be relied on for which of its orbitals are filled.", "No hyperfine field is given, since at Np it usually comes mostly from the 5f electrons' orbital moment, which needs spin–orbit coupling.", "The remaining notes are on the crystal's structure and ground state.", "The gap can differ in other magnetic orders that lie close in energy.", "The f electrons can settle in several states here, and a plain start needn't reach the lowest. So after a first relaxation and search of the magnetic orders, the DFT code searched for it, on coarse settings and with no symmetry imposed. The r²SCAN structure and order were then found again, starting from that search's orbitals. A lower state may still exist, as in a larger cell. The crystal isn't compared with competing phases, since their orbitals weren't searched in that way. The ground state wasn't run with spin–orbit coupling."]}, "run_times": {"this_property": ["r²SCAN single point with electric field gradients (16 atoms, 120 k-points, spin-polarised, 800 eV cutoff): 2.9 min on 16 vCPUs (Intel Xeon)."]}}